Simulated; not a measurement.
{"film": "amorphous In–Zn oxide (In:Zn = 2:1)", "defect": "one H in an oxygen vacancy", "method": "Plane-wave PAW DFT in VASP 6.6.1, with the potentials In_d, Ga_d_GW, Zn, O and H, at 450 eV, in a periodic amorphous cell of about 72 metal atoms, made self-consistent at the one k-point (¼, ¼, ¼). Each run begins with a rough one in PBEsol, which in a charged cell gives a BRMIX warning, as it starts from neutral atoms. Every run is a single point at a structure that r²SCAN relaxed in our DFT code, in a cell that a learned potential had quenched. A defect's structure is a minimum from a search about one site. It needn't be the lowest there, nor its charge the stable one. The cell has one defect for about 100 O, and a uniform background cancels any charge. Its O are matched to the perfect film's by the least movement, which also names any vacant site, and a distance from the defect is from the nearest of that site and its H. r²SCAN and LAK are meta-GGAs, and HSE06 is a screened hybrid. A quadrupole coupling, as NMR sees it, is C_Q = eQV_zz/h, where V_zz is the largest principal value in size of the electric field gradient at the nucleus, with the atoms at rest and no spin. η is that tensor's asymmetry, from 0 to 1, and near 1 the sign of C_Q means little. Q is 2.85783 for ²H, −25.58 for ¹⁷O, 772 for ¹¹⁵In, 107 for ⁷¹Ga and 122 for ⁶⁷Zn, in mb (Pyykkö, Mol. Phys. 116, 1328, 2018), the last good to 8%. The cores are frozen, so their polarisation is left out. The atoms described are any H, any hydroxyl's O, the nearest metal to any H on metal and, where electrons are trapped, the nearby metal or pair of metals whose spheres gain most s electrons in r²SCAN. Beside an H, those must also match the metals that hold the electrons in our DFT code. If that leaves no O or no metal, the most changed one is added, which is that within 4 Å whose 1s level the defect moves most, up or down. In, Ga and Zn count as bonded to O within 2.65, 2.35 and 2.5 Å, and to H within 2.45, 2.2 and 2.25, and H to O within 1.3.", "film's_making": "The film is modelled by 8 cubic, periodic and stoichiometric cells of 168 atoms, with no surface and no hydrogen of their own. A learned potential cooled each from a melt, at 30 K/ps from 1,900 to 700 K, at no pressure. Most compositions were cooled more slowly, but those like this one then tend to crystallise. r²SCAN relaxed the cells to zero pressure, though a cube keeps a shear stress of about 1 GPa, and aged them: it put a vacancy (neutral, and +2) or a proton at each O, or a hydride beside each metal atom, relaxed, undid that and relaxed again, and kept any form that was over 0.04 eV lower with no O–O or metal–metal bond. A wider search can still find lower ones. A sputtered or ALD film isn't made so, and its structure may differ.", "known_errors": "Against PySCF's r²SCAN with all electrons in 11 small molecules, the gradients at In, Ga and Zn were on average 10 to 12% too small with the usual potentials, and 2 to 4% with semicore ones, which free the next s and p shells. With either they were about 4% too small at O, and 3% too large at H. In four cells of amorphous InGaZnO₄, semicore potentials raised In's by 10%, Ga's by 9% and Zn's by 4%. No value here is corrected for that. In five defects' cells with the usual potentials, a cutoff of 600 eV or four k-points moved an element's in r²SCAN by under 1% on average. No larger cell was tried, and no second code has repeated a film.", "lab_check": "Against seven measured couplings of Zn, Ga and O in crystalline oxides and hydroxides, r²SCAN's median miss was 20%, which misses our bar of 15%, LAK's 20% and HSE06's 18%. r²SCAN's were 20 to 26% too small at three Ga, 43% at the one Zn, and up to 17% too large at three O. With semicore potentials, which we tried afterwards, its median miss was 18%. We found none at In or H, or in a film.", "series": "Quadrupole couplings: single H atoms in oxygen vacancies in amorphous In–Zn oxide (In:Zn = 2:1)", "cell": {"name": "cell 5, site 156", "atoms_with_no_defect": "In48 Zn24 O96", "side_Å": 12.98, "film's_density_g/cm³": 6.48}, "charge": "+1", "hydrogen_is": "H on metal", "metals_about_the_vacant_site_in_the_perfect_film": "In4", "atoms_within_4_Å_of_the_defect_or_described_below,_by_their_numbers_in_this_cell,_xyz_in_Å": "the vacant site: 0.24 -0.13 0.57; H 167: 0.00 0.00 0.00; In 31: -1.14 1.37 0.01; In 41: 0.89 -1.94 -0.50; In 16: 2.07 0.35 1.99; O 147: 2.45 -1.13 0.61; O 98: -0.29 -2.57 1.14; O 148: 0.26 0.45 3.12; In 2: -0.45 -1.51 2.87; O 161: 1.46 2.39 1.41; O 117: -2.25 1.03 -1.77; O 103: -0.30 -2.14 -2.21; O 110: -0.07 2.91 -1.13; O 133: -3.07 0.64 0.81; In 4: -2.10 -0.94 -2.54; O 157: -1.59 2.75 1.47; Zn 50: 0.68 2.02 -2.81; O 165: -2.72 -2.21 -0.42; O 162: -2.48 -0.86 2.94; Zn 71: -0.03 2.95 2.62; O 85: 1.15 0.31 -3.53; Zn 49: -3.36 -1.26 1.16; O 136: 2.70 -1.97 -1.99; O 149: 1.41 -2.57 3.37; Zn 70: -1.68 -3.63 0.37", "about_this_form": ["This form is a minimum in r²SCAN, but not in HSE06. Relaxing it in HSE06 in our DFT code led to another structure, with a move of 0.5 Å. All values here, HSE06's included, are at r²SCAN's structure."], "nuclei": [{"nucleus": "²H of atom 167", "is": "an H on metal", "neighbours_(and_how_many_O_each_metal_has)": "In at 1.79 Å (4 O), In at 2.20 Å (5 O); nearest O at 2.77 and 2.83 Å", "C_Q_MHz": {"r²SCAN": 0.065, "LAK": 0.067, "HSE06": 0.066}, "η": {"r²SCAN": 0.09, "LAK": 0.09, "HSE06": 0.09}}, {"nucleus": "¹⁷O of atom 148", "is": "the most changed O within 4 Å", "neighbours_(and_how_many_O_each_metal_has)": "In at 2.10 Å (5 O), In at 2.13 Å (5 O), In at 2.20 Å (5 O)", "from_the_defect_Å": 2.62, "in_the_perfect_film": "In at 2.13 Å (5 O), In at 2.15 Å (6 O), In at 2.23 Å (6 O), Zn at 2.32 Å (5 O)", "moved_from_there_Å": 0.22, "in_the_perfect_film_in_r²SCAN": {"C_Q_MHz": 4.48, "η": 0.56}, "C_Q_MHz": {"r²SCAN": 4.41, "LAK": 4.08, "HSE06": 4.66}, "η": {"r²SCAN": 0.42, "LAK": 0.45, "HSE06": 0.43}}, {"nucleus": "¹¹⁵In of atom 31", "is": "the nearest metal to an H on metal", "neighbours": "O at 2.06, 2.12, 2.20 and 2.21 Å; H at 1.79 Å; nearest metal Zn at 3.25 Å", "from_the_defect_Å": 1.79, "in_the_perfect_film": "O at 2.07, 2.07, 2.11, 2.20 and 2.22 Å; nearest metal Zn at 3.23 Å", "moved_from_there_Å": 0.06, "in_the_perfect_film_in_r²SCAN": {"C_Q_MHz": 106, "η": 0.97}, "C_Q_MHz": {"r²SCAN": -236, "LAK": -232, "HSE06": -246}, "η": {"r²SCAN": 0.14, "LAK": 0.13, "HSE06": 0.13}}], "other_atoms_within_4_Å": {"columns": "the atom (and its neighbours), its distance from the defect in Å, C_Q in MHz in the perfect film in r²SCAN, the same here in r²SCAN, LAK and HSE06, and η here in r²SCAN", "rows": ["In 41 (5 O and 1 H, was 6 O) 2.20 123 297 295 315 0.84", "In 16 (5 O, was 6 O) 2.37 -130 -157 -157 -167 0.59", "O 147 (In3, was In4) 2.43 4.25 5.12 4.68 5.46 0.48", "O 98 (In2Zn2) 2.56 2.15 3.14 2.97 3.31 0.64", "In 2 (5 O, was 6 O) 2.77 -185 -98 -98 -105 0.48", "O 161 (In2Zn2) 2.93 3.89 4.00 3.73 4.18 0.41", "O 117 (In4) 3.04 2.92 2.50 2.38 2.61 0.47", "O 103 (In3) 3.09 4.51 4.49 4.14 4.76 0.39", "O 110 (In2Zn2) 3.13 -2.02 1.88 1.89 1.90 0.90", "O 133 (In3Zn) 3.24 -2.14 -2.09 -1.97 -2.26 0.87", "In 4 (6 O) 3.43 -225 -242 -240 -254 0.35", "O 157 (In3Zn) 3.50 1.73 1.78 1.63 1.86 0.94", "Zn 50 (4 O) 3.52 -22.3 -22.0 -22.2 -23.3 0.02", "O 165 (In2Zn2) 3.53 -2.39 -2.09 -1.99 -2.21 0.58", "O 162 (In3Zn) 3.68 1.26 1.16 1.14 1.29 0.37", "Zn 71 (4 O, was 5 O) 3.71 24.1 30.7 31.4 31.0 0.26", "O 85 (InZn2) 3.73 4.50 4.34 4.11 4.48 0.30", "Zn 49 (4 O) 3.77 17.8 18.1 18.4 18.6 0.30", "O 136 (In4) 3.89 2.57 3.04 2.80 3.30 0.37", "O 149 (In3Zn) 3.90 -3.01 -3.22 -3.09 -3.43 0.98", "Zn 70 (4 O) 4.00 21.4 21.3 21.6 21.8 0.32"]}, "run_times": ["r²SCAN ground state, with core levels and field gradients, in VASP, 2 runs (168 atoms): 644 to 785 s each on 16 vCPUs (AMD EPYC).", "LAK ground state, with core levels and field gradients, in VASP (168 atoms): 1,097 s on 16 vCPUs (AMD EPYC).", "HSE06 ground state, with core levels and field gradients, in VASP (168 atoms): 2,440 s on 16 vCPUs (AMD EPYC)."]}